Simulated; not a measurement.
{"film": "Mo", "face": "Mo(110)", "precursor": "MoCp2Cl2", "co_reactants": ["Zn(C2H5)2"], "abbreviations": {"CpH": "cyclopentadiene, C5H6", "Cp": "cyclopentadienyl, C5H5"}, "about": "A calculated cycle of thermal atomic layer deposition (ALD), in growth on one face of the film itself, so it says nothing of nucleation on another material. Its values are calculated, and use a measurement only where they say so. The precursor and the process may never have been tried, and volatility wasn't calculated. * marks an adsorbed species, (g) a gas and (s) a solid. Formulas show which atoms are joined, and no multiple bonds.", "caveat": "In rev-vdW-DF2's tests of this slab with Cl, CO and an adatom, a finer k-mesh than the energies' moved an energy of adsorption by up to 0.03 eV (1.5%), a wider cell (where the site was the same) by 0.02 eV (0.8%), and more held layers by 0.02 eV (0.9%), where the percentages are of those energies' mean size. ", "series": ["Thermal ALD on Mo(110) with Zn(C2H5)2, in which the metal's precursor changes", "Thermal ALD on Mo(110) from MoCp2Cl2, in which the co-reactant changes", "Thermal ALD from MoCp2Cl2 and Zn(C2H5)2, in which the film or its face changes"], "conditions": "MoCp2Cl2 at 10 Pa for 2 s, then Zn(C2H5)2 at 100 Pa for 10 s, each followed by 5 s in vacuum.", "method": {"slab": "The slab was cut from the crystal at rev-vdW-DF2's lattice (a = 3.149 Å), and is 6.7 Å thick, with its lowest 50% of atoms held.", "dft": "Plane-wave PAW DFT in our DFT code. Each adsorbed fragment and each step was calculated alone on a slab about 11 to 14 Å wide. Learned potentials proposed poses and paths, and rev-vdW-DF2 gave the structures and the adsorbates' harmonic vibrations. r²SCAN+rVV10, optB88-vdW and RPBE are single points on those. optB88-vdW is close kin to rev-vdW-DF2, so their agreement shows little. RPBE has no dispersion, and can leave a molecule unbound on those structures, which acts as a false barrier to its landing, so its kinetics means little for bulky precursors.", "network": "The steps were listed by rule: the loss of each ligand, the scissions of small fragments, chosen transfers of H and of ligands, and the ways to volatile products. A step outside that list may be faster. A metal complex or silane that any of our cycles doses is taken only in the pose in which it lands, even where a step makes it on the face. Some have a form that is lower by 0.2 to about 2 eV, so such a step can be far too slow. A larger ligand breaks down only by the one or two routes that a rough search with the learned potential PET-MAD found easiest, and takes H in one order. That choice matters: for one Ru precursor, adding other cycles' carbon fragments cut the growth 7 to 600 times, and the precursor's own deposition thousands of times. The co-reactant by itself runs on all this cycle's steps, which depend on the precursor's ligands, so its own deposit, and whether growth counts as self-limited, can differ greatly between cycles on one face.", "rates": "Harmonic transition-state theory, on the adsorbates' own modes less a saddle's lowest, with those under 50 cm⁻¹ raised to that, and ideal gases with their full entropy. There's no tunnelling, and equivalent paths count once. Diffusion and a molecule's landing in its adsorbed state are assumed to have no barrier. An atom joins or leaves a solid, with no barrier, as a bare adatom. On a flat face a lone one usually lies well above the solid, so the last ligand may leave more easily at a real step or island. A metal atom can also do so with one of the face's O, as at a kink, and in a further run with one halogen. Either can give etching, which may or may not be real. Where DFT's layers of a compound film's own elements, or of Al or Zn, gather into islands, atoms also pass straight between those and the solids, which can speed etching as well as growth, though a step's values are a lone adatom's. Other atoms first have to leave theirs.", "simulation": "Our own mean-field rate equations, with 15 sites a nm² and nothing fitted to measurements, ran from the clean face for up to 100 cycles. Residues can go on building up for thousands, so even a growth that isn't marked as still changing may later fall, or stop. By-products never return, one with a metal, Si or B but no C or H leaves no faster than its vapour pressure in that functional allows (where it isn't also a reactant, and the calculated solids and 100 Pa of O2 can make it up; RPBE's is often many powers of ten above the others', and can give false etching), and the face keeps its structure. In a cycle, residues stay on top and block the face, and a solid that their chemical potentials favour is only noted. The precursor was also run by itself, on the steps that all its cycles on this face share, and once more with its metal's carbides, nitrides, oxides and phosphides free to grow and one atomic layer of the film within reach. Any carbon of its own can also become graphite, with no barrier, in a third such run, and in no other. In those three its own O, and its N except on a nitride, are crowded as its other fragments are. No other solid has a surface of its own, so the model can miss the growth of an oxide that ends a real window. The cycles ended sooner only where they repeated exactly, or were very slow to integrate. Any others are marked as still changing if their deposit varied by over 5% plus 0.005 atoms a nm² in the last 30, unless they swing. A swing's mean can depend on the time steps. Bare foreign adatoms that are under 1e-20 a site name no solid, unless the face also holds islands of them, or bare carbon chains.", "crowding": "A fragment's binding weakens as in DFT's layers of it, or of one with the same two or more atoms other than H, and steeply beyond the densest, which a small cell can make too sharp for a large ligand. Any other, and NH3, is raised by the layer's spreading pressure times its van der Waals footprint, and if it's volatile by at most its binding. Any attraction in DFT's layers is left out, unless single atoms gather into islands. A gas with a calculated vapour pressure counts as volatile above 1e-4 Pa, a sharp switch that can itself start or stop the growth. Only this cycle's own layers lend their curves, so another cycle on this face may crowd the same fragment differently. A molecule that may lie on top of the layer takes almost no room, so one that evaporates slowly can pile up past a layer. A metal complex's saddle is raised as its reactants are, and any other by the mean of its two sides. There are no hydrogen bonds between unlike species, so NH3 and H2O are hindered too much. In 5678 of our rev-vdW-DF2 calculations of a fragment or a saddle in a layer of another, made after this rule was chosen, the mean rise was 0.52 eV, and 0.80 eV by this rule, whose mean error was 0.50 eV (77% of the rises' mean size). 40% of those layers were of O, CO, Cl or F, and 75% on pure metals. A full layer can jam, since a step's products need their whole size in it, which can give a false lack of growth. Growth can be very sensitive to those sizes: making one residue 7% smaller cut one cycle's a hundredfold, and giving fragments that differ only in H their own sizes, in place of one, moved some onsets by over 200 K, in several functionals alike. The model also assumes that H crowds only H, that bare metal atoms crowd only each other, that a co-reactant's own O, N, halogen, Si, B, Al or Zn species crowd only each other (but for O beside a halide or oxide precursor), and that all the rest crowd each other. In DFT's layers those groups do crowd each other. The assumption stands in for a real layer's defects and for reactions on top of it, so the groups' amounts can add up to more than a real face holds. One further run has a single group. Where a layer was calculated in two cells, and its lone fragment binds more strongly in the wider one than in the narrower, that gain is left out, as is any smaller repulsion."}, "checks_against_measurements": ["This model missed our pass mark against published processes (70% of each outcome right, and temperatures within 50 K, better than guessing their median and 75% in order). So did an earlier version, whose cases guided its changes. It ran at its own doses, on flat faces, and is fitted to no case, but wasn't built blind to any. Growth counted, self-limited or not, at any temperature that the paper tried, unless one foreign solid stayed favoured. The figures are rev-vdW-DF2's. Its new cases are too few for a pass. Of 6 processes that grew the metal, it grew it in 3, but all of those are just old cases with one more dose. In 6 that grew an oxide or a nitride, it grew no metal, but nothing else either. For 7 precursors, its temperatures of decomposition were a mean 219 K from the published ones (42% of the absolute temperature; +162 K with its sign), or 120 K (23%; +40 K) if their carbon can become graphite, against 85 K for guessing their median. Many of the published ones are only upper bounds, and one is disputed. On the old cases, which are no test of the changes, it grew the metal in 19 of the 24 that did (RPBE in 4, and rev-vdW-DF2 in 2 if every adsorbate crowds every other), and wrongly in 3 of the 11 that didn't. It was off by 78 K (16%; +58 K) in 18 lowest reported temperatures of growth, against 47 K for guessing, and by 267 K (50%; +255 K) in 8 of decomposition, or 126 K (24%; +37 K) with graphite, against 86 K. Temperatures outside 50 to 650 °C count as those ends, and without graphite 9 of the 15 precursors didn't decompose below 650 °C. Most of the processes that grew the metal burn the ligands of Ru, Rh or Ir, and none confirms the model's growth from a chloride, or of a silicide or an aluminide.", "Against the tabulated enthalpies of 26 whole reactions of 12 precursors (halides, carbonyls and RuO₄), for each molecule of precursor, the mean absolute error was 1.57 eV (47% of the mean size) in rev-vdW-DF2, 1.59 (47%) in r²SCAN+rVV10, 1.94 (57%) in optB88-vdW and 1.76 (52%) in RPBE. Every one was too far uphill in every method, so the methods' spread doesn't show this error. VASP repeated three of them in all but RPBE, and was a further 0.05 to 0.36 eV uphill (2% to 13% of the error). In rev-vdW-DF2, 93 differences between them of over 0.3 eV (5.1 on average) were 15% off, and 95% had the right sign. So rev-vdW-DF2 missed our pass mark (0.5 eV and 15%). For 3 that burn two precursors' ligands, the mean absolute error was 5.53 eV (8.9% of the mean size) in rev-vdW-DF2, 4.46 (7.1%) in r²SCAN+rVV10, 5.67 (9.1%) in optB88-vdW and 4.88 (7.8%) in RPBE. So rev-vdW-DF2 missed our pass mark (the same).", "Against 15 barriers of small molecules on Ru, Rh, Ir and NiAl, derived from measurements (three are those of functionals that match molecular beams, one of them RPBE), the mean absolute error was 0.41 eV (46% of the mean size) in rev-vdW-DF2, 0.50 (55%) in r²SCAN+rVV10, 0.35 (39%) in optB88-vdW and 0.16 (18%) in RPBE. On average rev-vdW-DF2 put the 7 from the gas 0.56 eV (77%) too low, the 5 splittings on the surface 0.29 eV (31%) too low and the 3 recombinations 0.28 eV (22%) too high. In rev-vdW-DF2, 29 differences between them of over 0.2 eV (0.87 on average) were 58% off, and 86% had the right sign. So rev-vdW-DF2 missed our pass mark (0.2 eV and 25%, with differences under 50% off and 85% right in sign). RPBE met it. Trends between faces are barely tested. No measured case had a halogen, a precursor or a large ligand, or was on Mo or a silicide.", "Against 9 binding energies of H, O and small molecules on Ru, Rh and Ir, derived from measurements, the mean absolute error was 0.33 eV (29% of the mean size) in rev-vdW-DF2, 0.49 (43%) in r²SCAN+rVV10, 0.33 (29%) in optB88-vdW and 0.29 (25%) in RPBE. In rev-vdW-DF2, all of them were too strong. RPBE's error is mostly that of NH₃ and two alkanes, which it binds too weakly or not at all. In rev-vdW-DF2, 7 differences between them of over 0.2 eV (0.61 on average) were 25% off, and 100% had the right sign. So rev-vdW-DF2 missed our pass mark (0.2 eV and 25%, with differences under 50% off and 85% right in sign). Trends between faces are barely tested. No measured case had a halogen, a precursor or a large ligand, or was on Mo or a compound."], "this_network": {"fragments": 71, "steps": {"with a saddle": 81, "with no saddle on their lowest proposed path": 3, "with an estimated top": 9, "dropped, since a fragment of theirs falls apart by itself": 8, "left out for want of a value": 3}, "layers": 11, "left_out": ["Mo(C2H5)Cp2Cl* + H* → MoCp2Cl* + C2H6*", "MoCl* + H* → Mo* + HCl*", "ZnCl* + H* → Zn* + HCl*"]}, "how_steps_are_given": "Each functional's list is the reaction energy and the barrier (electronic, in eV), and log10 of the rate constant per second at 200, 300 and 400 °C. All are for the bare face, and count from reactants that lie apart, so crowding changes them. A rate is the constant times each reactant's coverage, and a landing's is for one site at its dose's pressure. The bonds and the prefactor are rev-vdW-DF2's, and the prefactor goes with the electronic barrier at 300 °C. The lists of fastest steps rank only scissions, chosen transfers and desorption, and not additions or most other reverse steps, which may be faster.", "cycle": {"simulation": "rev-vdW-DF2's at 400 °C", "outcome": "no growth of Mo, with solid C favoured", "route": "A closed route for one unit of film, which doesn't run at any useful rate. It's pieced together from the commonest steps in any of that simulation's cycles, with a preference for taking up a co-reactant and for ordinary by-products.", "net": {"reaction": "MoCp2Cl2(g) + 4 Zn(C2H5)2(g) → Mo(s) + 2 Zn(C2H5)Cl(g) + 2 Zn(g) + 2 CpH(g) + 6 C2H4(g) + 2 H2(g)", "electronic energy, and free energy at 200, 300 and 400 °C with each gas at 1 bar, in eV": {"rev-vdW-DF2": [5.06, -1.61, -2.83, -4.04], "r²SCAN+rVV10": [6.6, -0.07, -1.29, -2.5], "optB88-vdW": [4.89, -1.78, -3.0, -4.21], "RPBE": [3.66, -3.01, -4.24, -5.45]}, "agreement": "The functionals agree on the sign at 300 °C, where they differ by up to 2.95 eV, or 104% of its mean size.", "by_other_methods": {"about": "Enthalpy at 298 K, partly from measurement. The gases and the solid's free atoms are in each method, in Gaussians, with rev-vdW-DF2's vibrations. The atoms condense by their elements' measured enthalpies of sublimation (CRC Handbook, 2000), and a compound forms from its elements in rev-vdW-DF2. It has no spin–orbit coupling, whose lowering of a heavy atom would put deposition further downhill. No rate or simulation uses it. Against the tabulated enthalpies of 12 reductions of gaseous halides and oxides by H₂, the mean absolute error was 0.46 eV (20% of the mean size) in ωB97M-V, 0.55 (23%) in ωB97M(2) and 0.35 (15%) in CCSD(T). So ωB97M-V missed our pass mark (0.5 eV and 15%). On the 26 reactions by which the slabs' methods were checked, the mean absolute error was 0.72 eV (21% of the mean size) in ωB97M-V, 0.85 (25%) in ωB97M(2) and 0.32 (9.4%) in CCSD(T). On the 3 that burn ligands, the mean absolute error was 1.68 eV (2.7% of the mean size) in ωB97M-V, 1.68 (2.7%) in ωB97M(2) and 0.32 (2.1%) in CCSD(T) (on the 1 that gave a value). No scored case had Rh or Ir.", "enthalpy_at_25_°C_eV": {"CCSD(T)": 4.62, "ωB97M-V": 3.98, "ωB97M(2)": 5.02}}}, "doses": [{"dose": "MoCp2Cl2", "sum": "MoCp2Cl2(g) + 2 Zn(C2H5)* → Mo(s) + 2 Zn(g) + 2 CpH(g) + 2 C2H4(g) + 2 Cl*", "steps": [{"step": "MoCp2Cl2(g) → MoCp2Cl2*", "rev-vdW-DF2": [-3.28, 0.0, 3.7, 3.6, 3.6], "r²SCAN+rVV10": [-3.61, 0.0, 3.7, 3.6, 3.6], "optB88-vdW": [-3.09, 0.0, 3.7, 3.6, 3.6], "RPBE": [-0.93, 0.0, 3.7, 3.6, 3.6]}, {"step": "MoCp2Cl2* → MoCp2* + 2 Cl*, with no saddle by assumption", "note": "Many starts of MoCp2Cl2* fell apart as they relaxed on the learned potential PET-MAD, so the simulation lets it split and rejoin with no saddle, beside any path that has one. DFT didn't test that.", "reaction_energy_eV": {"rev-vdW-DF2": -3.55, "r²SCAN+rVV10": -3.77, "optB88-vdW": -3.45, "RPBE": -3.28}}, {"step": "MoCp2* → Mo(Cp)* + (Cp)*", "rev-vdW-DF2": [-0.1, 0.43, 8.1, 9.0, 9.7], "r²SCAN+rVV10": [-0.09, 0.48, 7.5, 8.6, 9.3], "optB88-vdW": [-0.06, 0.29, 9.6, 10.3, 10.8], "RPBE": [0.15, 0.16, 11.0, 11.4, 11.8], "bonds_at_the_saddle": "Mo–C 3.42 Å", "log10_prefactor": 12.8}, {"step": "Mo(Cp)* → Mo* + (Cp)*", "rev-vdW-DF2": [-0.03, 0.15, 11.0, 11.3, 11.5], "r²SCAN+rVV10": [-0.05, 0.18, 10.7, 11.1, 11.3], "optB88-vdW": [-0.07, 0.11, 11.4, 11.7, 11.9], "RPBE": [-0.12, 0.11, 11.4, 11.6, 11.8], "bonds_at_the_saddle": "Mo–C 3.27 Å", "log10_prefactor": 12.6}, {"step": "Zn(C2H5)* → Zn* + C2H5*", "times": "2", "rev-vdW-DF2": [-0.79, 0.2, 10.1, 10.4, 10.6], "r²SCAN+rVV10": [-0.82, 0.13, 10.8, 11.0, 11.1], "optB88-vdW": [-0.66, 0.25, 9.6, 9.9, 10.2], "RPBE": [-0.22, 0.66, 5.2, 6.3, 7.1], "bonds_at_the_saddle": "Zn–C 2.28 Å", "log10_prefactor": 12.1}, {"step": "C2H5* → C2H4* + H*", "times": "2", "rev-vdW-DF2": [-0.55, 0.3, 10.9, 11.3, 11.5], "r²SCAN+rVV10": [-0.61, 0.33, 10.5, 11.0, 11.3], "optB88-vdW": [-0.51, 0.34, 10.5, 10.9, 11.3], "RPBE": [-0.42, 0.35, 10.3, 10.8, 11.1], "bonds_at_the_saddle": "C–H 1.54 Å", "log10_prefactor": 13.9}, {"step": "(Cp)* + H* → CpH*", "times": "2", "rev-vdW-DF2": [0.68, 0.93, 3.5, 5.2, 6.4], "r²SCAN+rVV10": [0.73, 0.98, 2.9, 4.7, 6.0], "optB88-vdW": [0.66, 0.98, 3.0, 4.7, 6.0], "RPBE": [0.63, 0.95, 3.3, 5.0, 6.2], "bonds_at_the_saddle": "C–H 1.48 Å", "log10_prefactor": 13.3}, {"step": "CpH* → CpH(g)", "times": "2", "rev-vdW-DF2": [2.52, 2.52, -8.9, -4.2, -0.9], "r²SCAN+rVV10": [2.81, 2.81, -12.0, -6.7, -3.1], "optB88-vdW": [2.36, 2.36, -7.2, -2.8, 0.3], "RPBE": [1.12, 1.12, 6.1, 8.1, 9.6], "log10_prefactor": 18.0}, {"step": "C2H4* → C2H4(g)", "times": "2", "rev-vdW-DF2": [1.79, 1.79, -2.3, 1.1, 3.4], "r²SCAN+rVV10": [2.04, 2.04, -4.9, -1.0, 1.6], "optB88-vdW": [1.66, 1.66, -0.9, 2.2, 4.4], "RPBE": [0.95, 0.95, 6.7, 8.5, 9.7], "log10_prefactor": 16.9}, {"step": "Zn* → Zn(g)", "times": "2", "rev-vdW-DF2": [1.49, 1.49, -1.7, 1.0, 2.9], "r²SCAN+rVV10": [1.9, 1.9, -6.1, -2.6, -0.2], "optB88-vdW": [1.45, 1.45, -1.3, 1.3, 3.1], "RPBE": [1.11, 1.11, 2.3, 4.3, 5.7], "log10_prefactor": 14.1}, {"step": "Mo* → Mo(s)", "reaction_energy_eV": {"rev-vdW-DF2": -1.12, "r²SCAN+rVV10": -1.18, "optB88-vdW": -1.03, "RPBE": -0.99}}]}, {"dose": "Zn(C2H5)2", "sum": "4 Zn(C2H5)2(g) + 2 Cl* → 2 Zn(C2H5)Cl(g) + 2 Zn(C2H5)* + 4 C2H4(g) + 2 H2(g)", "steps": [{"step": "Zn(C2H5)2(g) → Zn(C2H5)2*", "times": "4", "rev-vdW-DF2": [-1.69, 0.0, 4.9, 4.8, 4.8], "r²SCAN+rVV10": [-2.01, 0.0, 4.9, 4.8, 4.8], "optB88-vdW": [-1.71, 0.0, 4.9, 4.8, 4.8], "RPBE": [-0.44, 0.0, 4.9, 4.8, 4.5]}, {"step": "Zn(C2H5)2* → Zn(C2H5)* + C2H5*", "times": "4", "rev-vdW-DF2": [-0.85, 0.04, 12.4, 12.4, 12.4], "r²SCAN+rVV10": [-0.85, 0.09, 11.8, 12.0, 12.1], "optB88-vdW": [-0.76, 0.01, 12.6, 12.6, 12.6], "RPBE": [-0.85, 0.0, 13.0, 13.1, 13.1], "bonds_at_the_saddle": "Zn–C 2.63 Å", "log10_prefactor": 12.7}, {"step": "Zn(C2H5)* + Cl* → Zn(C2H5)Cl(g)", "times": "2", "note": "No minimum was found for Zn(C2H5)Cl*, whose pieces stand for it.", "rev-vdW-DF2": [2.59, 2.59, -10.6, -5.9, -2.7], "r²SCAN+rVV10": [2.86, 2.86, -13.4, -8.3, -4.7], "optB88-vdW": [2.61, 2.61, -10.8, -6.1, -2.8], "RPBE": [1.62, 1.62, -0.2, 2.6, 4.6], "log10_prefactor": 16.9}, {"step": "C2H5* → C2H4* + H*", "times": "4", "values": "as above"}, {"step": "C2H4* → C2H4(g)", "times": "4", "values": "as above"}, {"step": "2 H* → H2*, with no saddle by assumption", "times": "2", "note": "Many starts of H2* fell apart as they relaxed on the learned potential PET-MAD, so the simulation lets it split and rejoin with no saddle, beside any path that has one. DFT didn't test that.", "reaction_energy_eV": {"rev-vdW-DF2": 1.01, "r²SCAN+rVV10": 1.13, "optB88-vdW": 0.99, "RPBE": 0.95}}, {"step": "H2* → H2(g)", "times": "2", "rev-vdW-DF2": [0.4, 0.4, 10.5, 11.1, 11.6], "r²SCAN+rVV10": [0.49, 0.49, 9.5, 10.3, 10.9], "optB88-vdW": [0.35, 0.35, 11.0, 11.6, 11.9], "RPBE": [0.21, 0.21, 12.6, 12.8, 13.0], "log10_prefactor": 14.7}]}]}, "competing_reactions": {"fastest_steps_of_each_reactant_and_ligand": {"MoCp2Cl2*": [{"step": "MoCp2Cl2* → Mo(cyclo[CCHCHCHCH])CpCl2* + H*", "note": "In DFT further bonds parted beyond its top.", "rev-vdW-DF2": [-3.82, 0.02, 13.0, 13.1, 13.1], "r²SCAN+rVV10": [-4.05, 0.02, 13.0, 13.1, 13.1], "optB88-vdW": [-3.72, 0.03, 13.0, 13.0, 13.0], "RPBE": [-3.12, 0.03, 13.0, 13.0, 13.0], "bonds_at_the_saddle": "C–H 1.42 Å", "log10_prefactor": 13.2}, {"step": "MoCp2Cl2* → MoCp2* + 2 Cl*, with no saddle by assumption", "values": "as above"}, {"step": "MoCp2Cl2* → MoCpCl2* + (Cp)*", "note": "Its top isn't a converged saddle, but is held where a learned potential's was. In DFT further bonds parted beyond its top.", "rev-vdW-DF2": [-2.91, 0.1, 11.6, 11.8, 12.0], "r²SCAN+rVV10": [-3.16, 0.11, 11.6, 11.8, 11.9], "optB88-vdW": [-2.91, 0.08, 11.9, 12.0, 12.2], "RPBE": [-2.74, 0.1, 11.7, 11.9, 12.0], "log10_prefactor": 12.7}, {"step": "MoCp2Cl2* → MoCp2Cl2(g)", "rev-vdW-DF2": [3.28, 3.28, -18.5, -12.2, -7.8], "r²SCAN+rVV10": [3.61, 3.61, -22.1, -15.1, -10.3], "optB88-vdW": [3.09, 3.09, -16.6, -10.6, -6.4], "RPBE": [0.93, 0.93, 6.5, 8.5, 9.8], "log10_prefactor": 16.6}], "Zn(C2H5)2*": [{"step": "Zn(C2H5)2* → Zn(C2H5)* + C2H5*", "values": "as above"}, {"step": "Zn(C2H5)2* → Zn(C2H5)2(g)", "rev-vdW-DF2": [1.69, 1.69, -1.0, 2.0, 4.2], "r²SCAN+rVV10": [2.01, 2.01, -4.5, -0.8, 1.7], "optB88-vdW": [1.71, 1.71, -1.2, 1.9, 4.0], "RPBE": [0.44, 0.44, 12.2, 13.0, 13.1], "log10_prefactor": 16.9}], "(Cp)*": [{"step": "(Cp)* → CHCHCHCHCH*", "rev-vdW-DF2": [-0.53, 0.63, 6.7, 7.8, 8.6], "r²SCAN+rVV10": [-0.61, 0.65, 6.6, 7.7, 8.5], "optB88-vdW": [-0.52, 0.66, 6.4, 7.6, 8.4], "RPBE": [-0.46, 0.69, 6.2, 7.4, 8.2], "bonds_at_the_saddle": "C–C 2.00 Å", "log10_prefactor": 13.4}, {"step": "(Cp)* → cyclo[CCHCHCHCH]* + H*", "rev-vdW-DF2": [-0.31, 0.75, 6.2, 7.3, 8.2], "r²SCAN+rVV10": [-0.41, 0.75, 6.2, 7.4, 8.2], "optB88-vdW": [-0.29, 0.8, 5.7, 6.9, 7.8], "RPBE": [-0.27, 0.78, 5.9, 7.1, 8.0], "bonds_at_the_saddle": "C–H 1.51 Å", "log10_prefactor": 14.0}], "C2H5*": [{"step": "C2H5* → C2H4* + H*", "values": "as above"}, {"step": "C2H5* → CH3CH* + H*", "rev-vdW-DF2": [-0.35, 0.59, 8.4, 9.3, 9.9], "r²SCAN+rVV10": [-0.38, 0.63, 7.9, 8.9, 9.6], "optB88-vdW": [-0.32, 0.63, 8.0, 8.9, 9.6], "RPBE": [-0.28, 0.63, 8.0, 9.0, 9.6], "bonds_at_the_saddle": "C–H 1.62 Å", "log10_prefactor": 14.5}, {"step": "C2H5* → CH2* + CH3*", "rev-vdW-DF2": [-0.38, 1.25, 1.6, 3.8, 5.4], "r²SCAN+rVV10": [-0.49, 1.35, 0.5, 2.9, 4.6], "optB88-vdW": [-0.35, 1.22, 1.9, 4.1, 5.6], "RPBE": [-0.28, 1.26, 1.4, 3.7, 5.3], "bonds_at_the_saddle": "C–C 2.16 Å", "log10_prefactor": 14.8}]}, "the_precursor_alone": {"about": "One dose and purge of the precursor on the clean face at 400 °C, in rev-vdW-DF2's simulation.", "gases_given_off_less_taken_up_per_nm2": {"H2(g)": 5.6, "MoCp2Cl2(g)": -1.1}, "left_on_each_nm2": {"C2*": 5.2, "Cl*": 2.2, "C*": 0.76}, "one_of_its_routes": "MoCp2Cl2(g) → Mo(s) + 5 H2(g) + 5 C2* + 2 Cl*", "steps": [{"step": "MoCp2Cl2(g) → MoCp2Cl2*", "values": "as above"}, {"step": "MoCp2Cl2* → MoCp2* + 2 Cl*, with no saddle by assumption", "values": "as above"}, {"step": "MoCp2* → Mo(Cp)* + (Cp)*", "values": "as above"}, {"step": "Mo(Cp)* → Mo* + (Cp)*", "values": "as above"}, {"step": "(Cp)* → CHCHCHCHCH*", "times": "2", "values": "as above"}, {"step": "CHCHCHCHCH* → CHCHCCHCH* + H*", "times": "2", "rev-vdW-DF2": [-0.44, 0.43, 10.5, 11.0, 11.4], "r²SCAN+rVV10": [-0.53, 0.4, 10.7, 11.2, 11.6], "optB88-vdW": [-0.42, 0.48, 9.9, 10.5, 11.0], "RPBE": [-0.38, 0.49, 9.8, 10.5, 10.9], "bonds_at_the_saddle": "C–H 1.54 Å", "log10_prefactor": 14.8}, {"step": "CHCHCCHCH* → CHCHCCH* + CH*", "times": "2", "rev-vdW-DF2": [-0.7, 0.56, 7.8, 8.7, 9.4], "r²SCAN+rVV10": [-0.83, 0.51, 8.3, 9.2, 9.8], "optB88-vdW": [-0.64, 0.67, 6.5, 7.7, 8.6], "RPBE": [-0.72, 0.61, 7.2, 8.2, 9.0], "bonds_at_the_saddle": "C–C 1.90 Å", "log10_prefactor": 13.6}, {"step": "CHCHCCH* → C2H2* + CHC*", "times": "2", "rev-vdW-DF2": [-0.95, 0.41, 8.9, 9.6, 10.1], "r²SCAN+rVV10": [-1.09, 0.4, 9.0, 9.7, 10.2], "optB88-vdW": [-0.95, 0.46, 8.4, 9.2, 9.8], "RPBE": [-0.97, 0.46, 8.4, 9.2, 9.8], "bonds_at_the_saddle": "C–C 1.85 Å", "log10_prefactor": 13.2}, {"step": "C2H2* → CHC* + H*", "times": "2", "rev-vdW-DF2": [-0.03, 1.07, 3.5, 5.3, 6.5], "r²SCAN+rVV10": [-0.08, 1.12, 3.0, 4.8, 6.1], "optB88-vdW": [-0.01, 1.1, 3.2, 5.0, 6.3], "RPBE": [0.01, 1.12, 3.0, 4.9, 6.2], "bonds_at_the_saddle": "C–H 1.69 Å", "log10_prefactor": 14.7}, {"step": "CHC* → C2* + H*", "times": "4", "rev-vdW-DF2": [-0.15, 1.0, 3.8, 5.5, 6.6], "r²SCAN+rVV10": [-0.21, 1.02, 3.6, 5.3, 6.5], "optB88-vdW": [-0.14, 1.05, 3.3, 5.1, 6.3], "RPBE": [-0.1, 1.05, 3.3, 5.0, 6.3], "bonds_at_the_saddle": "C–H 1.39 Å", "log10_prefactor": 14.3}, {"step": "CH* → C* + H*", "times": "2", "rev-vdW-DF2": [-0.01, 1.11, 2.3, 4.2, 5.5], "r²SCAN+rVV10": [-0.03, 1.18, 1.5, 3.5, 4.9], "optB88-vdW": [0.04, 1.17, 1.6, 3.6, 5.0], "RPBE": [0.16, 1.24, 0.9, 3.0, 4.5], "bonds_at_the_saddle": "C–H 1.53 Å", "log10_prefactor": 13.9}, {"step": "2 C* → C2*", "rev-vdW-DF2": [-0.13, 1.65, -4.3, -1.3, 0.9], "r²SCAN+rVV10": [-0.1, 1.72, -5.0, -1.9, 0.4], "optB88-vdW": [-0.21, 1.57, -3.5, -0.6, 1.4], "RPBE": [-0.35, 1.39, -1.5, 1.1, 2.8], "bonds_at_the_saddle": "C–C 2.06 Å", "log10_prefactor": 13.2}, {"step": "2 H* → H2*, with no saddle by assumption", "times": "5", "values": "as above"}, {"step": "H2* → H2(g)", "times": "5", "values": "as above"}, {"step": "Mo* → Mo(s)", "values": "as above"}]}, "by_thermodynamics": {"about": "Each reactant's most favourable overall reaction by itself or with the film, whatever its rate, among the calculated solids and this network's gases, by rev-vdW-DF2's free energy at 300 °C.", "MoCp2Cl2": {"reaction": "20 Mo(s) + MoCp2Cl2(g) → MoCl2(s) + 10 Mo2C(s) + 5 H2(g)", "electronic energy, and free energy at 200, 300 and 400 °C with each gas at 1 bar, in eV": {"rev-vdW-DF2": [-7.6, -10.96, -11.37, -11.82], "r²SCAN+rVV10": [-6.67, -10.02, -10.44, -10.88], "optB88-vdW": [-7.22, -10.58, -10.99, -11.44], "RPBE": [-4.58, -7.94, -8.35, -8.8]}, "agreement": "The functionals agree on the sign at 300 °C, where they differ by up to 3.02 eV, or 29% of its mean size."}, "Zn(C2H5)2": {"reaction": "8 Mo(s) + Zn(C2H5)2(g) → 4 Mo2C(s) + Zn(s) + 5 H2(g)", "electronic energy, and free energy at 200, 300 and 400 °C with each gas at 1 bar, in eV": {"rev-vdW-DF2": [-1.86, -4.88, -5.28, -5.71], "r²SCAN+rVV10": [-1.35, -4.37, -4.78, -5.2], "optB88-vdW": [-1.65, -4.67, -5.07, -5.5], "RPBE": [-0.22, -3.24, -3.64, -4.07]}, "agreement": "The functionals agree on the sign at 300 °C, where they differ by up to 1.64 eV, or 35% of its mean size."}}, "decomposition_in_the_gas": {"method": "Single points in Gaussian bases in our DFT code, on PBE0-D3(BJ) structures, for the single steps that a search with the learned potential OrbMol-v2 found likeliest. Saddles have transition-state theory's rates, and bonds that break without one a ceiling, from rejoining at every collision. The rates are for 10 Pa of the vapour in 100 Pa of N2, and are forward ones alone, so less is lost where the products rejoin. Surfaces, chains and routes of several steps aren't counted, and can be far faster. Against 5 measured rates of silanes' and aluminium alkyls' eliminations at high pressure, the rates were off by a mean factor of 18.1 in ωB97M-V, 19.8 in PBE0-D3(BJ) and 86.0 in r²SCAN-D4. As free-energy barriers, in ωB97M-V, 8 differences between them of over 0.2 eV (0.68 on average) were 29% off, and 100% had the right sign. So ωB97M-V missed our pass mark (tenfold, with differences under 50% off and 85% right in sign). No transition metal's rate was checked, nor the slowing at low pressure. These rates aren't in the simulation.", "MoCp2Cl2": {"fastest_at_400_°C": "MoCp2Cl2 → MoCpCl2 + Cp", "doubts": ["Some of these results are doubtful; see the notes after them."], "log10 of a ceiling on the calculated channels' forward rate per second at 200, 300 and 400 °C": {"ωB97M-V": [-5.4, -0.6, 2.7], "PBE0-D3(BJ)": [-4.4, 0.2, 3.4], "r²SCAN-D4": [-3.2, 1.2, 4.1], "ωB97M(2)": [-11.5, -5.7, -1.6], "CCSD(T)": [-9.3, -3.8, 0.0]}, "notes_on_the_results": {"doubts": ["The fastest channel, MoCp2Cl2 → MoCpCl2 + Cp, needs a change of spin, so its real rate may be lower by many powers of ten.", "ωB97M-V's energy of MoCp2Cl2 → MoCpCl2 + Cp is 35 kJ/mol below CCSD(T)'s 307 (both electronic), so the main value is unsure.", "The energy of MoCp2Cl2 → MoCpCl2 + Cp by ωB97M(2) lies 56 kJ/mol outside the other functionals' 252 to 272 (all electronic). Either side may be wrong."]}}, "Zn(C2H5)2": {"fastest_at_400_°C": "Zn(C2H5)2 → Zn(C2H5) + C2H5", "doubts": ["The total lacks Zn(C2H5)2 → Zn(CH3CH) + C2H6, which has no rate but may be faster."], "log10 of a ceiling on the calculated channels' forward rate per second at 200, 300 and 400 °C": {"ωB97M-V": [-8.5, -4.7, -1.7], "PBE0-D3(BJ)": [-8.0, -4.0, -0.7], "r²SCAN-D4": [-6.4, -2.9, 0.0], "ωB97M(2)": [-8.7, -5.0, -2.1], "CCSD(T)": [-8.4, -4.7, -2.1]}}}}, "simulated_growth": {"about": "Simulated every 25 °C. Growth is the metal's atoms a nm² in the last cycle, and counts from 0.15. It's unlimited, as in chemical vapour deposition, if it's over 30 or if a dose of the precursor by itself still deposits over a quarter as much after 200 to 1,900 s of it, on the shared steps, which lack any traps or routes that this cycle's add. That deposit may then still be changing, by tenfold or more. What one reactant deposits otherwise is named at about that share, and etching is a net loss of the metal. Such rates assume an endless supply of gas. Self-limited growth needn't be saturated, since the cycle may clear the residues that stop a reactant by itself. A window is where growth is self-limited, the metal's share of the deposit is within 9 at.% of the film's, the precursor doesn't go on depositing with its residues, and no foreign solid is named. One is named only if it's favoured at the end of every dose (in unlimited growth, of the precursor's), among the elements and the incomplete set of compounds, nearly all binary, that were calculated. The face also has to hold over one atom a nm² of each of its foreign elements, even if only in whole ligands, so a solid may be favoured within a window too. Of several, the one that gains most for each of its atoms is named, though another may be more stable. Where the cycles swing, and no solid passes that test in all of them, one that passes it in over half of them is named. All four functionals put every checked deposition from a halide, a carbonyl or RuO4 too far uphill, by about half of its enthalpy's mean size, so a lack of growth, or etching, may be false even where they agree.", "doubt": "As the precursor lands, a ligand already lets go of much of its hold on the metal, so its binding includes that, and its first barriers aren't those of the whole molecule. Whether a search finds such a form is partly chance, and can make similar precursors' binding differ by over 2 eV. The precursor's carbon has no sink in the model's main runs, so any that stays shuts the face, and limits the growth by assumption. A lack of deposition by the precursor alone, or a window's upper end, is therefore no sign that it's stable. In the other limit, if its carbon can also become graphite with no barrier, which may be too easy, the precursor alone first goes on depositing at 400 °C in rev-vdW-DF2. Only bare C atoms and chains become graphite, so any other fragments can jam the face, and delay that by over 100 K. Zn leaves as fast as its vapour pressure in the model allows at 100 °C in rev-vdW-DF2; 200 °C in r²SCAN+rVV10. That rate is an upper bound, and the pressure can be several powers of ten off, so any etching, onset or end of growth there is unsure.", "rev-vdW-DF2": {"°C": [100, 150, 200, 250, 300, 350, 400], "Mo in a cycle": [0, 0, 0, 0, 0, 0, 0], "Mo from the precursor alone, with no sink for its carbon": [0, 0, 0, 0, 0, 0, 0], "Mo from the precursor alone, if its residues can form solids, and its carbon graphite, with no barrier": [0, 0.0066, 0.015, 0, 0.0098, 0.058, 0.26], "C left in broken ligands by its first dose": [11, 12, 12, 12, 12, 11, 11], "at_400_°C_where_the_cycles_give_no_growth": {"left_on_each_nm2": {"C2*": 6.7, "C*": 0.85, "Zn(C2H5)*": 0.14}}}, "r²SCAN+rVV10": {"outcomes": {"50 °C": "no growth of Mo, with solid C favoured; the co-reactant by itself, from the clean face, goes on depositing its own metal", "75 °C": "no growth of Mo, with solid C favoured", "100 to 175 °C": "the cycles deposit an excess of the co-reactant's metal, with solid C favoured", "200 to 650 °C": "no growth of Mo, with solid C favoured"}, "°C": [100, 150, 200, 250, 300, 350, 400], "Mo in a cycle": [0, 0, 0, 0, 0, 0, 0], "Zn in a cycle": [-0.033, 0, 0, 0, 0], "Mo from the precursor alone, with no sink for its carbon": [0, 0, 0, 0, 0, 0, 0], "Mo from the precursor alone, if its residues can form solids, and its carbon graphite, with no barrier": [0.015, 0, 0.018, 0.13, 2.2, 16, 49], "still_changing_in_the_last_cycle": "100 to 200 °C", "C left in broken ligands by its first dose": [12, 12, 12, 12, 12, 12, 11], "at_400_°C_where_the_cycles_give_no_growth": {"left_on_each_nm2": {"Zn*": 14, "C2*": 7.0}}}, "optB88-vdW": {"outcomes": {"50 to 650 °C": "no growth of Mo, with solid C favoured"}, "°C": [100, 150, 200, 250, 300, 350, 400], "Mo in a cycle": [0, 0, 0, 0, 0, 0, 0], "Mo from the precursor alone, with no sink for its carbon": [0, 0, 0, 0, 0, 0, 0], "Mo from the precursor alone, if its residues can form solids, and its carbon graphite, with no barrier": [0.011, 0, 0.01, 0, 0.0076, 0.042, 0.18], "where_the_layer_swings_from_cycle_to_cycle_so_that_the_last_ones'_mean_is_given": "100 °C", "C left in broken ligands by its first dose": [11, 12, 12, 11, 11, 11, 11]}, "RPBE": {"outcomes": {"50 to 650 °C": "no growth of Mo, with solid C favoured"}, "°C": [100, 150, 200, 250, 300, 350, 400], "Mo in a cycle": [0, 0, 0, 0, 0, 0, 0], "Mo from the precursor alone, with no sink for its carbon": [0, 0, 0, 0, 0, 0, 0], "Mo from the precursor alone, if its residues can form solids, and its carbon graphite, with no barrier": [0, 0, 0, 0, 0, 0.0073, 0.057], "C left in broken ligands by its first dose": [10, 9.9, 10, 9.6, 9.0, 9.0, 9.2], "at_400_°C_where_the_cycles_give_no_growth": {"left_on_each_nm2": {"C2*": 6.8, "C*": 0.58}}}, "rev-vdW-DF2, if every adsorbate crowds every other": {"50 °C": "no growth of Mo, with solid MoC favoured", "75 to 650 °C": "no growth of Mo, with solid C favoured"}, "rev-vdW-DF2, if a metal atom can join or leave the film with one halogen, as at a kink": {"50 to 650 °C": "no growth of Mo, with solid C favoured"}}, "one_simulated_cycle": {"about": "Cycle 100 of rev-vdW-DF2's simulation at 400 °C, on each nm². Only the largest amounts are given.", "doses": [{"dose": "MoCp2Cl2", "gases_given_off_less_taken_up": {}, "left_after_its_purge": {"C2*": 6.7, "C*": 0.85, "Zn(C2H5)*": 0.14}}, {"dose": "Zn(C2H5)2", "gases_given_off_less_taken_up": {"Zn(g)": 0.02, "C2H6(g)": 0.02, "C2H4(g)": 0.02, "Zn(C2H5)2(g)": -0.02}, "left_after_its_purge": {"C2*": 6.7, "C*": 0.85, "Zn(C2H5)*": 0.14}}]}, "simulated_window_up_to_400_°C": {"rev-vdW-DF2": "none", "r²SCAN+rVV10": "none", "optB88-vdW": "none", "RPBE": "none", "agreement": "No functional has one.", "rev-vdW-DF2, if every adsorbate crowds every other": "none", "rev-vdW-DF2, if the steps whose tops weren't found have no barrier": "none", "rev-vdW-DF2, if a metal atom can join or leave the film with one halogen, as at a kink": "none"}}